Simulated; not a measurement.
{"formula": "MgVO2", "space_group": "R-3m", "property": "lattice thermal conductivity", "of": {"temperature_K": 300}, "method": {"name": "the phonons' Boltzmann equation with three-phonon, four-phonon and isotope scattering but none by spins, and wave-like tunnelling between branches, on forces from r²SCAN+U", "program": "The DFT code, phono3py 4.13 and FourPhonon 1.3, with our own scripts for the force constants", "known_error": "In our test of r²SCAN near 300 K on 44 crystals that are bonded in three dimensions, it lay typically 13% above single crystals' measured values and 50% above polycrystals', and one in ten was off by a factor of 2. None of those was a metal or a magnet, or held hydrogen."}, "notes": ["The crystal is taken as perfectly ordered, and any mixing of its elements on one kind of site, as in a solid solution, would usually lower the conductivity, and greatly if their masses differ widely.", "The conductivity is a mean over directions, for the perfect lattice as it is at 0 K, whether or not that survives to this temperature.", "The force constants were fitted to the forces in 40 randomly displaced supercells, with Born charges found by perturbation theory with PBEsol+U, on the crystal as relaxed in that, with a U of 2.4 eV on V.", "The strongest bonds set the cubic forces' share, which says little of a loosely held atom.", "The carriers' medians are weighted by the heat that each mode carries, and that of the free path needn't be the product of the other two. These medians follow whichever modes still carry the heat, so more scattering can raise them.", "Branches are counted from the lowest at each wavevector.", "The phonons' mesh has 3,249 wavevectors, and a listed mode's share of the heat is that of all its equivalent wavevectors together. The modes nearest Γ also stand for the longer waves that the mesh misses, so their shares, and those of the lowest frequencies, depend on the mesh.", "Tunnelling between branches is in the conductivity, and is left out of the shares of the heat and of the medians.", "The grains' walls are taken to scatter every phonon. The values by axis within one grain have the bulk crystal's tunnelling.", "The heat capacity and the diffusivity too are the vibrations' alone.", "Wavevectors q are in the reciprocal axes of the conventional cell.", "The remaining notes are on the crystal's structure and ground state.", "In our tests on oxides, the gap in r²SCAN with a U missed measured ones by 0.5 eV on average, and was about as often too wide as too narrow.", "r²SCAN+U can choose the wrong magnetic order, or give one to a crystal that really has none."], "caution": "The crystal's structure or ground state is in some doubt; see the notes after the results.", "structure": {"cell": {"a": 2.988, "c": 14.989}, "sites": [["Mg", "3a", 0, 0, 0], ["V", "3b", 0, 0, 0.5], ["O", "6c", 0, 0, 0.2542]], "relaxed_in": "r²SCAN+U (U = 1 eV on V)", "starting_structure": "a calculated one from the Open Quantum Materials Database"}, "values": {"conductivity_W_per_m_K": 31, "conductivity_by_axis_W_per_m_K": {"a": 30, "b": 30, "c": 33}, "isotopically_pure_conductivity_W_per_m_K": 33, "conductivity_in_100_nm_grains_W_per_m_K": 19, "conductivity_by_axis_within_one_100_nm_grain_W_per_m_K": {"a": 21, "b": 21, "c": 16}, "frequency_below_which_heat_is_carried_in_100_nm_grains_cm-1": {"50%": 197, "90%": 378}, "percent_of_heat_by_the_lowest_three_branches_in_100_nm_grains": 69, "lattice_thermal_diffusivity_mm2_per_s": 9.5, "isochoric_heat_capacity_MJ_per_m3_K": 3.26, "heat_carriers": {"median_free_path_nm": 37, "median_speed_km_per_s": 4.5, "median_lifetime_ps": 7.7, "percent_of_heat_capacity_that_carries_half_the_heat": 2.2}, "frequency_below_which_heat_is_carried_cm-1": {"50%": 140, "90%": 342}, "percent_of_heat_by_frequency_cm-1": {"0 to 50": 11, "50 to 100": 24, "100 to 150": 17, "150 to 200": 14, "200 to 250": 12, "250 to 300": 6, "300 to 350": 6, "350 to 400": 5, "over 400": 5}, "percent_of_heat_by_branch": {"1": 37, "2": 22, "3": 19, "4": 4, "5": 8, "6": 4, "7 to 12": 4}, "modes_that_carry_the_most_heat": [{"branch": 1, "at": "q = (1/19, 0, 1/3)", "equivalent_wavevectors": 6, "frequency_cm-1": 49, "speed_km_per_s": 5.1, "lifetime_ps": 120, "percent_of_heat": 3.3}, {"branch": 3, "at": "q = (0, 0, 1/3)", "equivalent_wavevectors": 2, "frequency_cm-1": 64, "speed_km_per_s": 8.6, "lifetime_ps": 91, "percent_of_heat": 3.0}, {"branch": 2, "at": "q = (1/19, 0, 1/3)", "equivalent_wavevectors": 6, "frequency_cm-1": 49, "speed_km_per_s": 5.2, "lifetime_ps": 87, "percent_of_heat": 2.5}, {"branch": 1, "at": "q = (1/19, 1/19, 2/3)", "equivalent_wavevectors": 12, "frequency_cm-1": 87, "speed_km_per_s": 4.9, "lifetime_ps": 61, "percent_of_heat": 2.2}, {"branch": 1, "at": "q = (0, 1/19, 1/3)", "equivalent_wavevectors": 6, "frequency_cm-1": 44, "speed_km_per_s": 4.6, "lifetime_ps": 100, "percent_of_heat": 2.2}, {"branch": 3, "at": "q = (1/19, 0, 0)", "equivalent_wavevectors": 6, "frequency_cm-1": 54, "speed_km_per_s": 8.1, "lifetime_ps": 28, "percent_of_heat": 2.0}, {"branch": 1, "at": "q = (1/19, 1/19, 0)", "equivalent_wavevectors": 6, "frequency_cm-1": 54, "speed_km_per_s": 4.5, "lifetime_ps": 110, "percent_of_heat": 1.9}, {"branch": 3, "at": "q = (0, 1/19, 1/3)", "equivalent_wavevectors": 6, "frequency_cm-1": 88, "speed_km_per_s": 8.6, "lifetime_ps": 23, "percent_of_heat": 1.7}], "heat_capacity_weighted_anharmonic_linewidth_percent_of_frequency": 0.62, "cubic_forces_at_classical_thermal_displacements_percent_of_harmonic": 14, "four_phonon_percent_of_heat_carrying_phonons_scattering": 15, "tunnelling_percent_of_conductivity": 1}, "ground_state": {"method": "r²SCAN+U", "program": "dft", "energy_above_hull_meV_per_atom": 0, "magnetic_order": "antiferromagnetic"}, "notes_on_the_results": {"notes": ["The forces are those of the antiferromagnetic state that was calculated, at 0 K. Its spins then have less symmetry than the crystal, so the fit averages the force constants over their domains, and misses the harmonic forces by 6.3%. Heat that the spins carry is left out, and so is their scattering of phonons. That scattering would lower the lattice's part, above all where the spins are disordered. In our test at 300 K, MnF₂, MnO and MnTe, and NiO and Fe₂O₃ with a U, came out at 0.7 to 1.4 times their measured conductivities, but Cr₂O₃ at 3.4 times.", "The conductivity would be 24% higher without four-phonon scattering, and 1% lower in the relaxation-time approximation.", "Our own correction for the longest sound waves, which phono3py's mesh samples poorly, gives 8% of the conductivity.", "By the fitted force constants, the lowest optical mode at Γ is 266 cm⁻¹, moving the atoms mostly perpendicular to c, with 63% of its kinetic energy on Mg and 37% on V; and the lowest mode of the waves that double the cell, at q = (0, 0, 3/2), is 146 cm⁻¹, moving the atoms mostly perpendicular to c, with 81% of its kinetic energy on V and 19% on O.", "A separate calculation of its harmonic spectrum, by frozen waves, found no imaginary mode at its own wavevectors.", "The remaining notes are on the crystal's structure and ground state.", "The lowest calculated mixture of competing phases rests on the fitted energy of V, with which that metal's compounds are usually off by 0.1 eV for each of its atoms, and seldom by over 0.3. Alloys and other metal-rich compounds of V are left out in r²SCAN+U, and one of them might lower the mixture.", "A non-collinear magnetic order, of which none was calculated, is likely to be lower.", "In its magnetic order, a distortion strains the crystal by up to 0.5% and shifts atoms by up to 0.05 Å, which is averaged out in the structure that is given."]}, "run_times": {"this_property": ["Drawing of randomly displaced supercells: 1 s on 4 vCPUs (AMD EPYC).", "r²SCAN+U single point, 42 runs (spin-polarised): from 11 s (64 atoms, 4 k-points) to 77 s (80 atoms, 12 k-points) on 16 vCPUs, summing to 16 min.", "r²SCAN+U single point, 2 runs (48 atoms, 4 k-points, spin-polarised): 17 to 21 s each on 4 vCPUs (AMD EPYC).", "PBEsol+U single point (16 atoms, 72 k-points, spin-polarised): 9 s on 4 vCPUs (AMD EPYC).", "PBEsol+U single point (16 atoms, 280 k-points, spin-polarised): 14 s on 16 vCPUs (AMD EPYC).", "PBEsol+U relaxation (16 atoms, 72 k-points, spin-polarised, 6 steps): 11 s on 16 vCPUs (AMD EPYC).", "PBEsol+U single point with band energies, 3 runs (16 atoms, 280 k-points, spin-polarised): from 11 s (bands at 15 k-points) to 24 s (bands at 215 k-points) on 16 vCPUs (AMD EPYC), summing to 48 s.", "PBEsol+U DFPT permittivity and Born charges with their ground state (16 atoms, 96 k-points, 192-point k-mesh for the field's response in a reduced basis, spin-polarised): 3.7 min on 16 vCPUs (AMD EPYC).", "phono3py and FourPhonon, phonon Boltzmann transport with three-phonon scattering and randomly sampled four-phonon processes, after a fit of force constants to given forces (4 atoms, 3,249 three-phonon q-points): 2.5 min on 16 vCPUs (AMD EPYC).", "Together these used 6.4 vCPU-hours."]}}